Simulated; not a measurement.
{"material": "amorphous GeO₂ on SiGe", "family": "amorphous insulators on silicon, germanium and other cubic channels", "design": {"channel": "SiGe", "host": "Ge", "guest": null, "share": 0.4, "nitrogen": 0}, "what": "one periodic stack of amorphous GeO₂ and SiGe(001), with two interfaces", "formula": "Ge88O104Si44", "method": "A stack is periodic, with two abrupt interfaces on SiGe(001), and has no native oxide, interlayer, hydrogen or fixed charge. The insulator has just enough extra anions to take the electrons of the faces' cut bonds. The channel is an unstrained, ordered cell of eight atoms, and not a random alloy. The insulator was melted and quenched between the faces by the learned potential PET-MAD, with every mass set to 25 u, under restraints that keep the channel whole, its back bonds free of anions, the anions apart and the film unpolarised. Then r²SCAN relaxed it for up to about eight steps at one k-point, with the channel's inner planes held, and lined up the two sides by the potentials at their atoms. The insulator's edges are medians over 6 cells of the glass alone, which PET-MAD quenched and r²SCAN relaxed. They are from PBE0 with 1/ε∞ of exact exchange, in one snapshot of PET-MAD's zero-point and 300 K vibrations. The channel's edges are HSE06's at r²SCAN's lattice, with the valence edge raised as spin–orbit coupling raises r²SCAN's. The code is our DFT code, but for the channel's lattice and spin–orbit shift and the glass's ε∞, which are VASP's.", "check_against_measurements": {"summary": "This method failed its check, against internal photoemission from one group on 12 channels and photoemission from seven groups on silicon. Between channels, a change in the insulator's conduction edge over the channel's valence edge was 0.68 eV off (root mean square), where 0.5 was allowed and predicting no change gives 0.70. A change of insulator was 0.69 eV off for electrons, against 0.64, and 0.87 for holes, against 0.92. Without silica, both were about twice as far off as predicting no change. Against internal photoemission, the conduction edges of insulators other than silica lay 0.5 eV too low on silicon, on average, and 0.5 eV too high on germanium. Barriers for holes were 0.7 eV too high on average, and Al₂O₃'s and HfO₂'s on silicon 0.9 to 2.3 eV too high. Nine of the alloy channels weren't compared, SiGe among them. The channel's gap, which the barrier for electrons subtracts, is unchecked, as are the density, the permittivity and the bonds.", "properties": {}}, "caveats": ["The potential feels no long-range field, and it sets where the ions near the interface end up, and so the interface's dipole. Melting eight pairs again in r²SCAN moved their mean barriers by up to 0.7 eV, and the standard errors leave that out.", "A stack has a gap if r²SCAN gives it over 0.3 eV at its one k-point. The others are averaged in, and the mean is unsound if they are the majority.", "By our own rule, a cell is partly crystallised if its cations' strongest Bragg peak is over half a perfect crystal's. Glassy ones have 0.15 to 0.4 of it, and some lie between.", "The hybrid's gaps of these glasses can miss those of real films by about 2 eV either way. Silica's is 9.9 eV against a measured 8.9 (Afanas'ev and Stesmans, 2000)."], "this_stack": {"electron_barrier_ev": null, "hole_barrier_ev": null, "r2scan_gap_at_one_k_point_ev": 0.066}, "mean_of_all_stacks": {"electron_barrier_ev": null, "hole_barrier_ev": null, "percent_with_a_gap": 40.0}, "partly_crystallised": false, "strongest_bragg_peak_of_the_cations": 0.242, "mean_atom_of_the_channel_faces": {"bonds_to_insulator_anions": 2.125, "bonds_to_insulator_cations": 0.0, "bonds_along_the_face": 0.0, "share_with_under_four_bonds": 0.0}, "largest_force_left_ev_angstrom": 0.104, "quench_ps": 14.4, "structure_from_learned_potential": {"lattice_angstrom": [[11.106, 0.0, 0.0], [0.0, 11.106, 0.0], [0.0, 0.0, 34.066]], "sites_fractional": [["Si", 0.9689, 0.9762, 0.4112], ["Ge", 0.29, 0.2823, 0.4083], ["Si", 0.9809, 0.4942, 0.4072], ["Ge", 0.263, 0.7741, 0.4093], ["Si", 0.4763, 0.975, 0.408], ["Ge", 0.7749, 0.2796, 0.408], ["Si", 0.5114, 0.4782, 0.4188], ["Ge", 0.7668, 0.7645, 0.4003], ["Si", 0.1256, 0.3798, 0.3711], ["Ge", 0.3858, 0.1264, 0.3681], ["Si", 0.1156, 0.8823, 0.3706], ["Ge", 0.3744, 0.6467, 0.364], ["Si", 0.6241, 0.3775, 0.3693], ["Ge", 0.8842, 0.1271, 0.3701], ["Si", 0.618, 0.8799, 0.3662], ["Ge", 0.8838, 0.6233, 0.3627], ["Si", 0.0083, 0.2519, 0.3283], ["Ge", 0.2458, 0.0047, 0.3284], ["Si", 0.0084, 0.7538, 0.3261], ["Ge", 0.2474, 0.5012, 0.3278], ["Si", 0.5075, 0.251, 0.327], ["Ge", 0.7482, 0.0071, 0.3276], ["Si", 0.5075, 0.7568, 0.3236], ["Ge", 0.7448, 0.501, 0.3261], ["Si", 0.1223, 0.125, 0.2853], ["Ge", 0.3778, 0.375, 0.2853], ["Si", 0.1223, 0.625, 0.2853], ["Ge", 0.3778, 0.875, 0.2853], ["Si", 0.6223, 0.125, 0.2853], ["Ge", 0.8778, 0.375, 0.2853], ["Si", 0.6223, 0.625, 0.2853], ["Ge", 0.8778, 0.875, 0.2853], ["Si", 0.0027, 0.0, 0.2445], ["Ge", 0.2472, 0.25, 0.2445], ["Si", 0.0027, 0.5, 0.2445], ["Ge", 0.2472, 0.75, 0.2445], ["Si", 0.5027, 0.0, 0.2445], ["Ge", 0.7472, 0.25, 0.2445], ["Si", 0.5027, 0.5, 0.2445], ["Ge", 0.7472, 0.75, 0.2445], ["Si", 0.1223, 0.375, 0.2038], ["Ge", 0.3778, 0.125, 0.2038], ["Si", 0.1223, 0.875, 0.2038], ["Ge", 0.3778, 0.625, 0.2038], ["Si", 0.6223, 0.375, 0.2038], ["Ge", 0.8778, 0.125, 0.2038], ["Si", 0.6223, 0.875, 0.2038], ["Ge", 0.8778, 0.625, 0.2038], ["Si", 0.0027, 0.25, 0.163], ["Ge", 0.2472, 0.0, 0.163], ["Si", 0.0027, 0.75, 0.163], ["Ge", 0.2472, 0.5, 0.163], ["Si", 0.5027, 0.25, 0.163], ["Ge", 0.7472, 0.0, 0.163], ["Si", 0.5027, 0.75, 0.163], ["Ge", 0.7472, 0.5, 0.163], ["Si", 0.1223, 0.125, 0.1223], ["Ge", 0.3778, 0.375, 0.1223], ["Si", 0.1223, 0.625, 0.1223], ["Ge", 0.3778, 0.875, 0.1223], ["Si", 0.6223, 0.125, 0.1223], ["Ge", 0.8778, 0.375, 0.1223], ["Si", 0.6223, 0.625, 0.1223], ["Ge", 0.8778, 0.875, 0.1223], ["Si", 0.0044, 0.9979, 0.0797], ["Ge", 0.2501, 0.2515, 0.0822], ["Si", 0.0021, 0.5013, 0.081], ["Ge", 0.247, 0.7527, 0.0794], ["Si", 0.5027, 0.9999, 0.0811], ["Ge", 0.7518, 0.2503, 0.0812], ["Si", 0.5006, 0.5011, 0.0821], ["Ge", 0.7488, 0.7507, 0.0804], ["Si", 0.1267, 0.3755, 0.0418], ["Ge", 0.388, 0.1365, 0.0422], ["Si", 0.1222, 0.8752, 0.0358], ["Ge", 0.3845, 0.6292, 0.0404], ["Si", 0.6266, 0.3817, 0.043], ["Ge", 0.8905, 0.1345, 0.0398], ["Si", 0.6211, 0.8758, 0.0394], ["Ge", 0.8929, 0.6398, 0.0393], ["Si", 0.0333, 0.2414, 0.9973], ["Ge", 0.2442, 0.0314, 0.001], ["Si", 0.0719, 0.7546, 0.9781], ["Ge", 0.2372, 0.5189, 0.0006], ["Si", 0.5329, 0.2388, 0.0012], ["Ge", 0.7388, 0.0255, 0.0024], ["Si", 0.5228, 0.7309, 0.9976], ["Ge", 0.7393, 0.5256, 0.0028], ["O", 0.4697, 0.302, 0.9645], ["O", 0.6679, 0.6946, 0.5214], ["Ge", 0.6268, 0.9952, 0.7006], ["Ge", 0.0904, 0.3534, 0.6147], ["Ge", 0.9876, 0.9688, 0.5021], ["O", 0.5317, 0.1453, 0.5235], ["O", 0.4994, 0.0896, 0.7024], ["Ge", 0.0453, 0.3033, 0.7054], ["O", 0.2519, 0.9846, 0.7194], ["Ge", 0.3802, 0.9076, 0.5576], ["O", 0.8998, 0.2817, 0.898], ["O", 0.1303, 0.8815, 0.6632], ["O", 0.352, 0.0539, 0.5761], ["Ge", 0.7911, 0.0073, 0.8142], ["O", 0.6549, 0.9572, 0.834], ["O", 0.865, 0.3536, 0.8123], ["O", 0.0673, 0.4583, 0.7043], ["O", 0.0445, 0.4937, 0.8405], ["Ge", 0.9765, 0.454, 0.797], ["O", 0.6875, 0.098, 0.5946], ["Ge", 0.8923, 0.4145, 0.9268], ["O", 0.2937, 0.3884, 0.8164], ["Ge", 0.8806, 0.8831, 0.9293], ["O", 0.5156, 0.2806, 0.592], ["Ge", 0.4834, 0.2448, 0.8597], ["O", 0.2955, 0.4765, 0.9537], ["O", 0.8002, 0.9884, 0.9566], ["O", 0.301, 0.8646, 0.8909], ["O", 0.1337, 0.1413, 0.9848], ["O", 0.7705, 0.0564, 0.7644], ["O", 0.3817, 0.9002, 0.66], ["Ge", 0.5005, 0.6419, 0.8313], ["O", 0.8498, 0.1185, 0.8432], ["O", 0.0835, 0.236, 0.8442], ["O", 0.2245, 0.6179, 0.7894], ["O", 0.0071, 0.9486, 0.9079], ["O", 0.1798, 0.4481, 0.4823], ["O", 0.3696, 0.3643, 0.5278], ["Ge", 0.0447, 0.9173, 0.8075], ["O", 0.4298, 0.9168, 0.5098], ["Ge", 0.7541, 0.9653, 0.6103], ["O", 0.9897, 0.0313, 0.7076], ["O", 0.2627, 0.6842, 0.6482], ["O", 0.1416, 0.6734, 0.709], ["Ge", 0.6842, 0.598, 0.4799], ["O", 0.5425, 0.9481, 0.9126], ["O", 0.5685, 0.5031, 0.4627], ["Ge", 0.3005, 0.5426, 0.8292], ["O", 0.3979, 0.5065, 0.598], ["O", 0.4186, 0.9627, 0.7824], ["Ge", 0.7876, 0.3385, 0.4957], ["O", 0.2724, 0.2239, 0.4572], ["O", 0.3743, 0.8825, 0.4237], ["O", 0.5942, 0.8683, 0.7276], ["O", 0.9415, 0.3034, 0.4964], ["Ge", 0.398, 0.0978, 0.8082], ["O", 0.6082, 0.527, 0.8356], ["O", 0.7722, 0.8272, 0.8963], ["O", 0.623, 0.2992, 0.8755], ["O", 0.3072, 0.1465, 0.6537], ["O", 0.6886, 0.9596, 0.5079], ["Ge", 0.3993, 0.8979, 0.9289], ["O", 0.0478, 0.0573, 0.781], ["O", 0.8919, 0.8858, 0.8139], ["O", 0.3877, 0.4034, 0.4233], ["O", 0.5217, 0.7174, 0.7853], ["O", 0.3774, 0.3274, 0.8882], ["Ge", 0.9251, 0.2541, 0.8494], ["O", 0.7492, 0.0834, 0.6894], ["O", 0.7194, 0.2572, 0.4578], ["Ge", 0.1409, 0.5983, 0.4763], ["O", 0.8982, 0.8393, 0.5101], ["O", 0.9472, 0.0817, 0.5364], ["Ge", 0.2499, 0.1231, 0.6067], ["Ge", 0.3872, 0.5808, 0.6429], ["O", 0.9028, 0.2615, 0.7239], ["Ge", 0.6312, 0.8716, 0.8779], ["Ge", 0.1809, 0.2828, 0.8071], ["Ge", 0.0844, 0.5778, 0.8819], ["O", 0.7188, 0.7064, 0.4459], ["O", 0.3355, 0.0091, 0.9589], ["O", 0.9937, 0.3232, 0.5764], ["Ge", 0.3597, 0.0424, 0.6863], ["O", 0.0902, 0.8239, 0.7672], ["O", 0.022, 0.5851, 0.4428], ["Ge", 0.0085, 0.2285, 0.5348], ["O", 0.2421, 0.5631, 0.8769], ["Ge", 0.6207, 0.2011, 0.5616], ["Ge", 0.1032, 0.6685, 0.7629], ["Ge", 0.1688, 0.5415, 0.6761], ["Ge", 0.0426, 0.9242, 0.6228], ["O", 0.8805, 0.3972, 0.4216], ["Ge", 0.7492, 0.828, 0.5275], ["O", 0.1638, 0.2195, 0.5275], ["O", 0.7943, 0.4942, 0.8903], ["O", 0.7529, 0.8423, 0.5794], ["O", 0.5134, 0.6764, 0.6489], ["O", 0.5034, 0.8561, 0.5859], ["Ge", 0.6468, 0.4587, 0.8809], ["O", 0.9679, 0.5877, 0.769], ["O", 0.0066, 0.0273, 0.4549], ["O", 0.1225, 0.5028, 0.6265], ["O", 0.2598, 0.154, 0.7892], ["O", 0.083, 0.3575, 0.7729], ["O", 0.3221, 0.4854, 0.6789], ["Ge", 0.2491, 0.3167, 0.4972], ["O", 0.0453, 0.267, 0.6538], ["O", 0.6303, 0.1381, 0.9886], ["Ge", 0.2439, 0.7968, 0.6879], ["O", 0.9319, 0.7698, 0.9632], ["O", 0.1621, 0.8057, 0.9456], ["O", 0.6376, 0.9162, 0.6501], ["O", 0.7757, 0.4368, 0.9625], ["O", 0.9777, 0.3273, 0.9658], ["O", 0.4434, 0.7799, 0.9616], ["O", 0.409, 0.0993, 0.8603], ["O", 0.0161, 0.5168, 0.9227], ["O", 0.498, 0.2238, 0.807], ["O", 0.1641, 0.21, 0.7202], ["O", 0.3542, 0.771, 0.7252], ["O", 0.1302, 0.9116, 0.5146], ["Ge", 0.3881, 0.3617, 0.578], ["O", 0.8931, 0.967, 0.6342], ["O", 0.2464, 0.2883, 0.5986], ["Ge", 0.465, 0.833, 0.7579], ["O", 0.2435, 0.699, 0.4559], ["O", 0.6293, 0.6372, 0.9866], ["Ge", 0.5074, 0.8284, 0.6354], ["O", 0.1127, 0.6208, 0.9923], ["O", 0.7315, 0.2944, 0.5426], ["O", 0.1087, 0.059, 0.6038], ["O", 0.0336, 0.8117, 0.5868], ["O", 0.4876, 0.6094, 0.4003], ["Ge", 0.1376, 0.8581, 0.8935], ["Ge", 0.8621, 0.108, 0.7257], ["O", 0.1454, 0.9315, 0.8445], ["O", 0.0568, 0.7298, 0.8747], ["O", 0.535, 0.5048, 0.916], ["O", 0.103, 0.6494, 0.5239], ["Ge", 0.1301, 0.7876, 0.5464], ["O", 0.7912, 0.4955, 0.4963], ["O", 0.54, 0.7481, 0.8671], ["Ge", 0.4175, 0.4089, 0.9303], ["Ge", 0.1208, 0.0661, 0.7358], ["Ge", 0.5472, 0.0144, 0.4955], ["O", 0.5409, 0.0402, 0.4457], ["O", 0.2756, 0.7957, 0.5671], ["O", 0.8668, 0.8765, 0.4198]]}, "structure_after_r2scan": {"lattice_angstrom": [[11.106, 0.0, 0.0], [0.0, 11.106, 0.0], [0.0, 0.0, 34.066]], "sites_fractional": [["Si", 0.9615, 0.9694, 0.4103], ["Ge", 0.2802, 0.2762, 0.4062], ["Si", 0.9736, 0.4889, 0.4056], ["Ge", 0.257, 0.7671, 0.4078], ["Si", 0.4678, 0.9711, 0.4062], ["Ge", 0.7686, 0.2752, 0.4066], ["Si", 0.5029, 0.4702, 0.417], ["Ge", 0.7583, 0.7581, 0.3996], ["Si", 0.1208, 0.3769, 0.3702], ["Ge", 0.3795, 0.124, 0.3667], ["Si", 0.1105, 0.8772, 0.3704], ["Ge", 0.3695, 0.6437, 0.3628], ["Si", 0.6199, 0.3726, 0.3684], ["Ge", 0.8802, 0.1238, 0.37], ["Si", 0.6129, 0.8756, 0.3659], ["Ge", 0.8776, 0.6209, 0.3619], ["Si", 0.0045, 0.2492, 0.3277], ["Ge", 0.2419, 0.9994, 0.3277], ["Si", 0.0044, 0.7507, 0.3254], ["Ge", 0.2454, 0.4979, 0.3271], ["Si", 0.5037, 0.2481, 0.326], ["Ge", 0.7455, 0.0029, 0.3273], ["Si", 0.5041, 0.7537, 0.323], ["Ge", 0.7408, 0.4965, 0.3253], ["Si", 0.1223, 0.125, 0.2853], ["Ge", 0.3778, 0.375, 0.2853], ["Si", 0.1223, 0.625, 0.2853], ["Ge", 0.3778, 0.875, 0.2853], ["Si", 0.6223, 0.125, 0.2853], ["Ge", 0.8778, 0.375, 0.2853], ["Si", 0.6223, 0.625, 0.2853], ["Ge", 0.8778, 0.875, 0.2853], ["Si", 0.0027, 0.0, 0.2445], ["Ge", 0.2472, 0.25, 0.2445], ["Si", 0.0027, 0.5, 0.2445], ["Ge", 0.2472, 0.75, 0.2445], ["Si", 0.5027, 0.0, 0.2445], ["Ge", 0.7472, 0.25, 0.2445], ["Si", 0.5027, 0.5, 0.2445], ["Ge", 0.7472, 0.75, 0.2445], ["Si", 0.1223, 0.375, 0.2038], ["Ge", 0.3778, 0.125, 0.2038], ["Si", 0.1223, 0.875, 0.2038], ["Ge", 0.3778, 0.625, 0.2038], ["Si", 0.6223, 0.375, 0.2038], ["Ge", 0.8778, 0.125, 0.2038], ["Si", 0.6223, 0.875, 0.2038], ["Ge", 0.8778, 0.625, 0.2038], ["Si", 0.0027, 0.25, 0.163], ["Ge", 0.2472, 0.0, 0.163], ["Si", 0.0027, 0.75, 0.163], ["Ge", 0.2472, 0.5, 0.163], ["Si", 0.5027, 0.25, 0.163], ["Ge", 0.7472, 0.0, 0.163], ["Si", 0.5027, 0.75, 0.163], ["Ge", 0.7472, 0.5, 0.163], ["Si", 0.1223, 0.125, 0.1223], ["Ge", 0.3778, 0.375, 0.1223], ["Si", 0.1223, 0.625, 0.1223], ["Ge", 0.3778, 0.875, 0.1223], ["Si", 0.6223, 0.125, 0.1223], ["Ge", 0.8778, 0.375, 0.1223], ["Si", 0.6223, 0.625, 0.1223], ["Ge", 0.8778, 0.875, 0.1223], ["Si", 0.0035, 0.9964, 0.08], ["Ge", 0.2531, 0.2479, 0.0828], ["Si", 0.008, 0.4955, 0.0814], ["Ge", 0.2478, 0.7513, 0.08], ["Si", 0.5031, 0.997, 0.0813], ["Ge", 0.7532, 0.2479, 0.0816], ["Si", 0.5004, 0.499, 0.0827], ["Ge", 0.7478, 0.7524, 0.0803], ["Si", 0.128, 0.3668, 0.0421], ["Ge", 0.3839, 0.1275, 0.0417], ["Si", 0.1218, 0.8717, 0.0367], ["Ge", 0.3809, 0.6228, 0.041], ["Si", 0.6223, 0.3741, 0.0441], ["Ge", 0.886, 0.1276, 0.0397], ["Si", 0.6182, 0.8722, 0.0384], ["Ge", 0.8743, 0.6146, 0.0424], ["Si", 0.0291, 0.2342, 0.9998], ["Ge", 0.2381, 0.0252, 0.0006], ["Si", 0.0672, 0.7446, 0.9816], ["Ge", 0.2349, 0.5092, 0.0016], ["Si", 0.5297, 0.2309, 0.0028], ["Ge", 0.7351, 0.0195, 0.0021], ["Si", 0.5183, 0.7236, 0.9995], ["Ge", 0.7261, 0.5135, 0.0017], ["O", 0.4614, 0.2936, 0.9669], ["O", 0.6512, 0.6845, 0.5197], ["Ge", 0.6071, 0.9717, 0.7001], ["Ge", 0.0729, 0.3273, 0.6158], ["Ge", 0.9735, 0.9535, 0.5011], ["O", 0.5194, 0.1328, 0.5215], ["O", 0.4769, 0.0621, 0.7032], ["Ge", 0.0382, 0.2693, 0.7058], ["O", 0.2309, 0.9476, 0.7189], ["Ge", 0.3673, 0.8928, 0.5554], ["O", 0.901, 0.2579, 0.9027], ["O", 0.1048, 0.8467, 0.6645], ["O", 0.3342, 0.0398, 0.5721], ["Ge", 0.7884, 0.9834, 0.8193], ["O", 0.6507, 0.9362, 0.8387], ["O", 0.8661, 0.3162, 0.8162], ["O", 0.0759, 0.4205, 0.7075], ["O", 0.0443, 0.467, 0.8424], ["Ge", 0.9755, 0.4173, 0.8], ["O", 0.6786, 0.0899, 0.593], ["Ge", 0.8857, 0.396, 0.9285], ["O", 0.2953, 0.3615, 0.8186], ["Ge", 0.8735, 0.8659, 0.9322], ["O", 0.4972, 0.265, 0.5901], ["Ge", 0.478, 0.2167, 0.863], ["O", 0.2898, 0.4687, 0.9538], ["O", 0.7968, 0.9813, 0.9561], ["O", 0.2957, 0.8386, 0.8926], ["O", 0.1273, 0.135, 0.9846], ["O", 0.7632, 0.0447, 0.772], ["O", 0.3591, 0.8752, 0.6585], ["Ge", 0.4973, 0.6158, 0.8322], ["O", 0.8578, 0.0836, 0.8504], ["O", 0.0864, 0.209, 0.8495], ["O", 0.2223, 0.5885, 0.7906], ["O", 0.9993, 0.9229, 0.9083], ["O", 0.1701, 0.4361, 0.4766], ["O", 0.3509, 0.3471, 0.5256], ["Ge", 0.0368, 0.884, 0.8102], ["O", 0.4183, 0.9026, 0.5073], ["Ge", 0.7395, 0.9538, 0.6096], ["O", 0.9632, 0.9975, 0.7118], ["O", 0.246, 0.6547, 0.6499], ["O", 0.1348, 0.6406, 0.7119], ["Ge", 0.6723, 0.5897, 0.4786], ["O", 0.5356, 0.9241, 0.9149], ["O", 0.558, 0.4943, 0.4611], ["Ge", 0.297, 0.5161, 0.8309], ["O", 0.3721, 0.4902, 0.5941], ["O", 0.4099, 0.9318, 0.7851], ["Ge", 0.7727, 0.3306, 0.4949], ["O", 0.2611, 0.2129, 0.4542], ["O", 0.3656, 0.879, 0.4219], ["O", 0.5855, 0.847, 0.7295], ["O", 0.9259, 0.2943, 0.4965], ["Ge", 0.3947, 0.0664, 0.8115], ["O", 0.6014, 0.4974, 0.8357], ["O", 0.7642, 0.8011, 0.901], ["O", 0.6179, 0.2728, 0.8782], ["O", 0.2896, 0.1207, 0.6525], ["O", 0.6758, 0.9463, 0.5044], ["Ge", 0.3895, 0.8809, 0.9307], ["O", 0.0455, 0.0235, 0.7841], ["O", 0.8827, 0.8573, 0.8161], ["O", 0.3786, 0.3968, 0.4207], ["O", 0.5142, 0.687, 0.7857], ["O", 0.3728, 0.3032, 0.8906], ["Ge", 0.9278, 0.2227, 0.8546], ["O", 0.7282, 0.0668, 0.695], ["O", 0.71, 0.2511, 0.4556], ["Ge", 0.1332, 0.5881, 0.474], ["O", 0.8828, 0.8251, 0.5081], ["O", 0.9294, 0.0673, 0.5344], ["Ge", 0.2325, 0.0992, 0.6054], ["Ge", 0.3749, 0.5574, 0.6407], ["O", 0.896, 0.2358, 0.7261], ["Ge", 0.6251, 0.8462, 0.8813], ["Ge", 0.1823, 0.2528, 0.8114], ["Ge", 0.0813, 0.5537, 0.8834], ["O", 0.7117, 0.6985, 0.4451], ["O", 0.3253, 0.9989, 0.9576], ["O", 0.9742, 0.2973, 0.5776], ["Ge", 0.3377, 0.0161, 0.686], ["O", 0.0773, 0.7868, 0.7706], ["O", 0.0126, 0.5812, 0.4409], ["Ge", 0.9908, 0.2136, 0.5341], ["O", 0.2394, 0.5387, 0.8785], ["Ge", 0.605, 0.1892, 0.5603], ["Ge", 0.0963, 0.6326, 0.7648], ["Ge", 0.1633, 0.5123, 0.6768], ["Ge", 0.0254, 0.896, 0.6233], ["O", 0.8734, 0.3928, 0.4202], ["Ge", 0.7342, 0.8169, 0.5262], ["O", 0.1443, 0.207, 0.5238], ["O", 0.7921, 0.4644, 0.8881], ["O", 0.7387, 0.8322, 0.5774], ["O", 0.4999, 0.6549, 0.6445], ["O", 0.4904, 0.8473, 0.5844], ["Ge", 0.6423, 0.4322, 0.8815], ["O", 0.9634, 0.5473, 0.7705], ["O", 0.9975, 0.0168, 0.4546], ["O", 0.0998, 0.4762, 0.629], ["O", 0.2589, 0.1264, 0.7927], ["O", 0.0839, 0.3225, 0.777], ["O", 0.316, 0.455, 0.6758], ["Ge", 0.2322, 0.3034, 0.4946], ["O", 0.0297, 0.2363, 0.6544], ["O", 0.6281, 0.1336, 0.9881], ["Ge", 0.2295, 0.7714, 0.6895], ["O", 0.925, 0.7585, 0.9683], ["O", 0.1545, 0.786, 0.9469], ["O", 0.6213, 0.9025, 0.6494], ["O", 0.7608, 0.4306, 0.9601], ["O", 0.9631, 0.3219, 0.9705], ["O", 0.4305, 0.7658, 0.9644], ["O", 0.4028, 0.0717, 0.8639], ["O", 0.0085, 0.4998, 0.9243], ["O", 0.4964, 0.1915, 0.8105], ["O", 0.15, 0.1684, 0.7207], ["O", 0.3499, 0.7443, 0.7249], ["O", 0.1142, 0.8949, 0.5143], ["Ge", 0.3669, 0.3425, 0.5763], ["O", 0.8782, 0.9484, 0.6337], ["O", 0.2256, 0.2655, 0.5974], ["Ge", 0.4565, 0.8046, 0.7585], ["O", 0.2364, 0.6896, 0.454], ["O", 0.6246, 0.6316, 0.9861], ["Ge", 0.491, 0.81, 0.6339], ["O", 0.1066, 0.6102, 0.9958], ["O", 0.7112, 0.2877, 0.5406], ["O", 0.0955, 0.0266, 0.6021], ["O", 0.019, 0.7854, 0.586], ["O", 0.4828, 0.6018, 0.3983], ["Ge", 0.1319, 0.8341, 0.895], ["Ge", 0.8434, 0.0861, 0.7301], ["O", 0.1406, 0.9041, 0.8461], ["O", 0.0548, 0.7049, 0.8752], ["O", 0.5286, 0.4862, 0.9147], ["O", 0.0951, 0.6333, 0.5217], ["Ge", 0.1167, 0.7701, 0.546], ["O", 0.7796, 0.4875, 0.4948], ["O", 0.5373, 0.7223, 0.8679], ["Ge", 0.41, 0.3943, 0.9311], ["Ge", 0.1001, 0.027, 0.7366], ["Ge", 0.5337, 0.0024, 0.4938], ["O", 0.53, 0.0352, 0.4442], ["O", 0.2641, 0.7792, 0.5648], ["O", 0.8585, 0.8706, 0.4184]]}, "definitions": "The barrier for holes is the channel's valence edge less the insulator's, and that for electrons is the insulator's conduction edge less the channel's. By our own rule, the glass's valence edge passes over one filled level for every 20 anions, which in oxides usually puts it 0.2 to 0.7 eV under the highest, and with nitrogen can put it further. Its conduction edge passes over up to as many empty levels that are spread over fewer than ten atoms.", "notes_on_the_results": {"why_null": "Most of this design's stacks have no gap, so charge can cross their interfaces and pin the line-up. The mean barriers are left null, as are those of each stack with no gap."}, "run_times": ["r²SCAN and HSE06 on the channel's crystal in our DFT code (8 atoms): 40 s on 16 vCPUs (AMD EPYC).", "melt, quench and vibrations of the glass with PET-MAD, 6 runs (114 atoms): 2,234 to 2,953 s each on 4 vCPUs (AMD EPYC).", "r²SCAN relaxation of the glass in our DFT code, 6 runs (114 atoms): 148 to 634 s each on 16 vCPUs (AMD EPYC, Intel Xeon).", "levels of the glass in our DFT code, once with HSE06 and twice with dielectric-dependent PBE0, 6 runs (114 atoms): 408 to 4,064 s each on 16 vCPUs (AMD EPYC, Intel Xeon).", "melt and quench of the insulator on the channel with PET-MAD, 10 runs (236 atoms): 1,265 to 1,844 s each on 16 vCPUs (AMD EPYC).", "r²SCAN relaxation of the stack in our DFT code, 10 runs (236 atoms): 173 to 905 s each on 16 vCPUs (AMD EPYC, Intel Xeon)."]}